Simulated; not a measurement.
{"formula": "YNiPdIn", "space_group": "F-43m", "property": "optical response and colour of a metal", "method": {"name": "r²SCAN", "program": "dft", "known_error": "In our tests on 21 metals, its reflectance near 633 nm missed the measured one by 4 percentage points in the median, but by 19 to 28 in copper, TiN and AuAl₂, and in an earlier test by 38 in VN."}, "notes": ["The spectrum is that of independent particles, without local fields or spin–orbit coupling. The free electrons' damping isn't calculated, but taken as 0.1 eV. The transitions between bands are smeared by 0.1 eV, and their lifetimes, which would smooth peaks and dips, are left out.", "A reflectance is a flat surface's at normal incidence, and the colour is that of its mirror reflection in daylight. They and ε are means over polarisations. The film is free-standing and has that mean ε, and the sunlight is AM1.5G. The sphere is far smaller than the wavelength, and a value for a range is a mean over photon energy. The dip is the lowest clear local minimum from 390 to 750 nm, and its place is only rough.", "The lowest plasmon is taken as the first energy at which ε₁ rises through zero with an ε₂ under 2, or under 5 if that zero is sharp. The strongest peak of energy loss can lie far higher. Over 8 eV ε₁ often grazes zero, so the plasmon can be many eV wide, and another zero could have counted. Its energy hasn't been tested against measurement."], "values": {"unscreened_plasma_energy_of_free_electrons_eV": 5.42, "lowest_plasmon_eV": 12.63, "interband_onset_eV": null, "reflectance_percent": {"450 nm": 39, "550 nm": 62, "633 nm": 59, "650 nm": 58}, "permittivity_at_633_nm": {"ε1": -6.3, "ε2": 13}, "dip_in_reflectance": {"wavelength_nm": 400, "reflectance_percent": 20}, "interband_ε2": {"0.5 eV": 71, "0.75 eV": 63, "1 eV": 27, "1.25 eV": 14, "1.5 eV": 12, "2 eV": 13, "3 eV": 3.7, "5 eV": 11}, "plasmonic_quality_−ε1/ε2_at_633_nm": 0.49, "colour_CIELAB": {"L*": 82, "a*": -9, "b*": 21, "C*": 23}, "sunlight_absorbed_by_an_opaque_piece_percent": 35, "daylight_through_a_10_nm_film_percent": 39, "absorption_of_a_small_sphere_in_water_um2_per_um3": {"400 to 700 nm": 33, "700 to 1350 nm": 5.9}, "mean_interband_ε2_from_800_to_2500_nm": 34}, "structure": {"cell": {"a": 6.62}, "sites": [["Y", "4a", 0, 0, 0], ["Ni", "4c", 0.25, 0.25, 0.25], ["Pd", "4d", 0.75, 0.75, 0.75], ["In", "4b", 0.5, 0.5, 0.5]], "relaxed_in": "r²SCAN", "starting_structure": "a calculated one from the Open Quantum Materials Database"}, "ground_state": {"method": "r²SCAN", "program": "dft", "energy_above_hull_meV_per_atom": 103, "magnetic_order": "none"}, "notes_on_the_results": {"notes": ["The mean ε₁ first rises through zero at 2.90 eV, but with an ε₂ of 4.0 that is too damped to count as a plasmon. With such a loss a zero counts only if its width is under a fifth of its energy, and this one's width is 0.70 eV. The lowest zero that is sharp, or has little loss, is the plasmon at 12.63 eV.", "Up to 8 eV, the mean ε₂ of the transitions between bands has local peaks of 11 at 5.0 eV and 7.6 at 6.8 eV. It is already over 1 at 0.3 eV, the lowest energy that is looked at, so no onset is given. A clear window, in which it stays under 1 just above the plasmon, is looked for only where the plasmon lies under 5 eV.", "Between 0.5 and 5 eV, a small sphere of it in water absorbs with its most prominent peak at 2.69 eV, where its cross-section for each volume is 56 μm² per μm³ and ε is −2.2 + 4.8i. The sphere's plasmon needs ε₁ near −3.5 and a small ε₂."]}, "run_times": {"this_property": ["r²SCAN single point with independent-particle optics (4 atoms, 9×9×9 k-mesh, 68 bands, k·p interpolation between the k-points): 24 s on 4 vCPUs (AMD EPYC)."]}}